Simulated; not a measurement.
{"formula": "Cs2Zn(CO3)2", "space_group": "R-3m", "property": "relaxed structure and formation energy", "method": {"name": "r²SCAN+rVV10", "program": "dft", "known_error": "On layered crystals in our tests, it missed measured formation enthalpies by 0.08 eV per atom and volumes by 1.9% on average. Its competing phases and elements may have used any of our builds. Put on one zero, their energies agreed within 0.13 meV per atom in nine of ten, but about one magnetic run in fifty ended in another state."}, "notes": ["A learned potential took the relaxation's first steps, and DFT finished it. No distortion of lower symmetry was looked for, except any that an order of spins or orbitals brings, so the crystal may be unstable against one.", "The hull is built from a list of measured and predicted phases of these elements, in the same method. Most of those were relaxed by a learned potential and then loosely by DFT, which in a few left the potential's cell as it was.", "The formation energy is relative to bcc Cs, hcp Zn, graphite and O₂ molecules.", "Our list of phases has no other structure of this formula, so none was compared.", "The gap in r²SCAN+rVV10 is typically 20 to 30% too narrow, by our tests."], "structure": {"cell": {"a": 5.273, "c": 20.333}, "sites": [["Cs", "6c", 0, 0, 0.2138], ["Zn", "3a", 0, 0, 0], ["C", "6c", 0, 0, 0.39], ["O", "18h", 0.1415, 0.8585, 0.6079]], "relaxed_in": "r²SCAN+rVV10", "before_relaxation": {"source": "a calculated one from the Alexandria database", "space_group": "R-3m", "cell": {"a": 5.298, "c": 23.029}, "sites": [["Cs", "6c", 0, 0, 0.2219], ["Zn", "3a", 0, 0, 0], ["C", "6c", 0, 0, 0.3856], ["O", "18h", 0.1421, 0.8579, 0.6122]]}}, "values": {"formation_energy_eV_per_atom": -1.721, "energy_above_hull_meV_per_atom": 75, "cohesive_energy_eV_per_atom": 4.97, "band_gap_eV": 3.85, "gap_is_direct": true, "least_direct_gap_eV": 3.85, "density_g_per_cm3": 4.59, "volume_Å3_per_atom": 14.84, "magnetic_order": "none", "dimensions_of_bonding": 3, "is_polar": false, "nearest_neighbours_Å": {"C–O": 1.29, "Zn–O": 2.12, "Cs–O": 2.92}, "neighbours": {"Cs": "9 O (6 at 2.92 and 3 at 3.61 Å), 4 C (3 at 3.30 and 1 at 3.58 Å) and 3 Cs at 3.60 Å [3 more O at 3.85 Å]", "Zn": "6 O at 2.12 Å [ZnO₆ octahedron]", "C": "3 O at 1.29 Å and 4 Cs (3 at 3.30 and 1 at 3.58 Å)", "O": "1 C at 1.29 Å, 1 Zn at 2.12 Å (C–O–Zn 144°) and 3 Cs (2 at 2.92 and 1 at 3.61 Å)"}, "shortest_distances_of_other_pairs_Å": {"Cs–Zn": 3.9}, "lowest_mixture_of_other_formulas": [{"formula": "Cs2CO3", "space_group": "P2_1/c", "share_of_atoms": 0.545, "formation_energy_eV_per_atom": -1.94, "structure_is_from": "the Materials Project"}, {"formula": "ZnCO3", "space_group": "R-3c", "share_of_atoms": 0.455, "formation_energy_eV_per_atom": -1.623, "structure_is_from": "the Materials Project"}], "energy_above_that_mixture_meV_per_atom": 75}, "notes_on_the_results": {"notes": ["Through its 6 O, Zn shares corners with 6 C. Through its 3 O, C shares corners with 3 Zn. That count leaves out Cs.", "The crystal's strongest bonds, judged by their lengths, formed layers before its relaxation, and now form a three-dimensional network. A bond that joins them, Cs–O, has shortened from 4.24 to 3.61 Å.", "No moments survive from a start with parallel spins.", "The band gap is direct, at Γ."]}, "run_times": {"relaxation_and_ground_state": ["The learned potential PET-MAD, first guess at the structure, which DFT may not use (11 atoms): 11 s on 4 vCPUs (Intel Xeon).", "r²SCAN+rVV10 single point, 2 runs (11 atoms): 7 s (108 k-points, spin-polarised) and 10 s (245 k-points) on 4 vCPUs (Intel Xeon).", "r²SCAN+rVV10 relaxation (11 atoms, 108 k-points, 9 steps): 7 s on 16 vCPUs (Intel Xeon).", "r²SCAN+rVV10 relaxation (11 atoms, 108 k-points, 2 steps): 8 s on 4 vCPUs (Intel Xeon).", "r²SCAN+rVV10 single point with band energies, 2 runs (11 atoms, 108 k-points): 6 s (bands at 3 k-points) and 11 s (bands at 50 k-points) on 4 vCPUs (Intel Xeon).", "Together these used 5.4 vCPU-minutes."]}}